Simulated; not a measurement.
{"formula": "ZrCuSiP", "space_group": "P4/nmm", "property": "electric field gradients and quadrupole couplings", "method": {"name": "r²SCAN", "program": "dft", "known_error": "In our tests on 74 crystals, 83 quadrupole couplings of various elements lay typically 10% from the measured ones, and within 25% four times in five, though small ones can be far off."}, "notes": ["The gradients are for atoms at rest. Vzz is the tensor's principal value of largest size. A coupling is the size of eQVzz/h, for the isotope's tabulated quadrupole moment Q (Stone, IAEA, INDC(NDS)-0833, 2021)."], "caution": "Some of these results are doubtful; see the notes after them.", "values": {"sites": {"Zr": {"Vzz_1e21_V_per_m2": 2.29, "asymmetry": 0.0, "isotope": "91Zr", "quadrupole_coupling_size_MHz": 9.75, "highest_NQR_line_MHz": 2.92}, "Cu": {"Vzz_1e21_V_per_m2": 1.4, "asymmetry": 0.0, "Vzz_axis": "along c", "isotope": "63Cu", "quadrupole_coupling_size_MHz": 7.45, "highest_NQR_line_MHz": 3.72}, "Si": {"Vzz_1e21_V_per_m2": -5.05, "asymmetry": 0.0}, "P": {"Vzz_1e21_V_per_m2": 3.8, "asymmetry": 0.0}}}, "structure": {"origin_choice": 2, "cell": {"a": 3.578, "c": 9.511}, "sites": [["Zr", "2c", 0.25, 0.25, 0.2714], ["Cu", "2a", 0.75, 0.25, 0], ["Si", "2b", 0.75, 0.25, 0.5], ["P", "2c", 0.25, 0.25, 0.831]], "relaxed_in": "r²SCAN", "starting_structure": "a calculated one from the Materials Project"}, "ground_state": {"method": "r²SCAN", "program": "dft", "energy_above_hull_meV_per_atom": 18, "magnetic_order": "none"}, "notes_on_the_results": {"notes": ["By Löwdin's projections, Cu's d orbitals hold 9.73 electrons, and dxy + dx²−y² − (dxz + dyz)/2 − dz² is +0.03, with z along the axis of Vzz. These counts move charge from anions to cations, so they compare only between sites with like neighbours, and to about 0.03 electron. A positive imbalance makes Vzz more positive, but uneven p orbitals, which aren't counted, often outweigh it.", "At Zr, Si and P, a coarser mesh of k-points may change the gradient by up to a quarter, or by 0.04 × 10²¹ V/m² where it is small."]}, "run_times": {"this_property": ["r²SCAN single point with electric field gradients (8 atoms, 3,072 k-points): 8 s on 16 vCPUs (AMD EPYC).", "r²SCAN single point with electric field gradients (8 atoms, 1,568 k-points): 11 s on 4 vCPUs (AMD EPYC).", "r²SCAN single point (8 atoms, 726 k-points): 9 s on 4 vCPUs (AMD EPYC).", "Together these used 3.5 vCPU-minutes."]}}